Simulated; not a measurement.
{"formula": "AgSb2F12", "space_group": "P-1", "property": "refractive index and optical absorption", "method": {"name": "r²SCAN+rVV10 by independent particles, moved to HSE06's gap, without excitons, local fields, phonons or spin–orbit coupling", "program": "dft", "known_error": "We have no test on magnets, and in our tests on 54 other crystals with direct gaps over 1.2 eV, it missed the refractive index measured below the gap by 3% on average."}, "notes": ["The onsets share the error of HSE06's gap. We have no test on such magnets, and in our tests on 44 magnetic insulators of 3d metals HSE06 missed the measured gap by 0.7 eV on average.", "The remaining notes are on the crystal's structure and ground state.", "Without a U, the gap in r²SCAN+rVV10 of a compound with moments on an open d shell can be several times too narrow.", "r²SCAN+rVV10 can choose the wrong magnetic order, or give one to a crystal that really has none."], "caution": "Some of these results are doubtful; see the notes after them.", "values": {"refractive_index_at_long_wavelengths": 1.54, "electronic_permittivity": 2.36, "refractive_index_at_589_nm": 1.56, "refractive_index_at_589_nm_by_polarisation": {"at 38° from c": 1.49, "at 35° from a": 1.58, "at 44° from b": 1.6}, "birefringence_at_long_wavelengths": 0.085, "birefringence_at_589_nm": 0.104, "abbe_number": 28, "onset_of_direct_absorption_at_1_per_μm_eV": 3.07, "onset_above_band_gap_eV": 0.01, "onset_of_direct_absorption_at_10_per_μm_eV": 4.87, "direct_absorption_at_589_nm_per_μm": 0, "efficiency_of_an_ideal_solar_cell_0.5_μm_thick_by_direct_absorption_percent": 1.4}, "structure": {"cell": {"a": 5.009, "b": 5.343, "c": 8.516, "alpha": 76.8, "beta": 89.73, "gamma": 68.05}, "sites": [["Ag", "1a", 0, 0, 0], ["Sb", "2i", 0.2392, 0.5262, 0.7273], ["F", "2i", 0.1508, 0.2515, 0.2742], ["F", "2i", 0.1736, 0.2761, 0.6275], ["F", "2i", 0.1991, 0.2896, 0.9353], ["F", "2i", 0.3068, 0.7428, 0.8704], ["F", "2i", 0.3091, 0.7526, 0.546], ["F", "2i", 0.3623, 0.6955, 0.2214]], "relaxed_in": "r²SCAN+rVV10", "starting_structure": "a measured one from the Crystallography Open Database"}, "ground_state": {"method": "r²SCAN+rVV10", "program": "dft", "energy_above_hull_meV_per_atom": 0, "magnetic_order": "antiferromagnetic", "kind_of_order_is_decided_in_this_method": false}, "notes_on_the_results": {"notes": ["Every transition is moved up by 1.91 eV, which makes the least direct gap 3.07 eV, as in HSE06. That is also its band gap, to within 0.02 eV.", "The transition across r²SCAN+rVV10's least direct gap is forbidden or nearly so: its Kane energy 2|p|²/m is under 0.01 eV. No transition at that point up to 3.0 eV higher has a mean Kane energy of 1 eV.", "Some polarisation reaches 1 per μm at 3.07 eV, but from 3.52 to 3.94 eV none does, and only at 4.18 eV do they all.", "Up to 10 eV, the mean ε₂, smoothed, has 6 peaks, of which the lowest in energy and the most prominent are 0.52 at 4.2 eV, 0.96 at 5.6 eV, 1.1 at 7.8 eV and 1.1 at 8.9 eV.", "Sunlight (AM1.5G) offers 1.6 mA/cm² above the band gap of 3.05 eV, of which a film 500 nm thick on a mirror, with no reflection at its front, absorbs 0.6. With only the radiative loss of a perfect absorber with that gap, a film's efficiency would be 1.4%. That is as uncertain as the absorption near the edge.", "The shift exceeds the gap that it corrects, so the strength of the absorption near the edge is uncertain. Where that absorption is strong, the index is uncertain too, even at long wavelengths. In a magnet one shift for all transitions is crude, and those within an ion's own shell, which colour many such crystals, are missing. Local fields would lower the index and the absorption most for light polarised perpendicular to its layers. In our tests on four layered semiconductors, that index less the one within the layers was 0.2 to 0.6 too high, so a large birefringence may be half the real one, and a small one many times too small or of the wrong sign. If p, d or f levels of Sb form a band edge, spin–orbit coupling mixes them, which can brighten a weak or forbidden transition, though not one that parity forbids, and can shrink the spread between polarisations.", "A weaker band lies below the main absorption, and the onset at 1 per μm may be either's.", "The remaining notes are on the crystal's structure and ground state.", "Its volume ends 7% smaller than in the measured structure from which it began. The calculation leaves out thermal and zero-point expansion.", "The magnetic order is undecided, since the lowest states are too close to rank with confidence.", "The gap depends on the order: in r²SCAN+rVV10 and on the same k-points, another state, with a net moment of 1.0 μB per formula unit, has a gap that is 0.10 eV narrower."]}, "run_times": {"this_property": ["HSE06 single point (30 atoms, 24 k-points, spin-polarised): 12 min on 16 vCPUs (AMD EPYC).", "r²SCAN+rVV10 single point with independent-particle optics, 2 runs (30 atoms, 112 k-points, spin-polarised): 51 s (1 k-point for the optics, 39 empty bands) and 24 min (89 empty bands) on 16 vCPUs (AMD EPYC).", "Together these used 9.7 vCPU-hours."]}}